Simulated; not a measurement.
{"formula": "TiSb2", "space_group": "C2/m", "property": "plasma frequency and Fermi velocity", "method": {"name": "r²SCAN", "program": "The DFT code and BoltzTraP2 26.3.1", "known_error": "In our tests on 28 metals, its plasma frequencies missed the measured ones by 13% in the median and were mostly too high, most of all in the magnets Fe and FeSn, at 1.7 and 2.6 times the measured."}, "notes": ["BoltzTraP2 interpolated the bands from 409 irreducible k-points. The sums over the Fermi surface are at 300 K, without spin–orbit coupling. The plasma frequency is Drude's, unscreened. All electrons are taken to have one mean free path λ, which isn't calculated. Correlations that make electrons heavier are left out."], "structure": {"cell": {"a": 10.118, "b": 3.69, "c": 8.374, "beta": 118.66}, "sites": [["Ti", "4i", 0.1465, 0, 0.1845], ["Sb", "4i", 0.1583, 0, 0.5457], ["Sb", "4i", 0.4006, 0, 0.1076]], "relaxed_in": "r²SCAN", "starting_structure": "a calculated one from the Alexandria database"}, "values": {"plasma_frequency_eV": 3.38, "rms_fermi_velocity_1e5_m_per_s": 3.72, "resistivity_times_mean_free_path_1e-16_ohm_m2": 16.7, "lowest_plasma_frequency_eV": 2.65, "highest_plasma_frequency_eV": 4.05, "resistivity_times_mean_free_path_along_best_axis_1e-16_ohm_m2": 11.9, "resistivity_times_mean_free_path_along_worst_axis_1e-16_ohm_m2": 24.9}, "ground_state": {"method": "r²SCAN", "program": "dft", "energy_above_hull_meV_per_atom": 64, "magnetic_order": "none"}, "notes_on_the_results": {"notes": ["The plasma frequency is 4.05 eV at 2° from a, 3.30 along b and 2.65 at 2° from the normal to the ab plane, with a root mean square of 3.38. On their own k-mesh, these sums have 0.72 states per eV and atom at the Fermi level.", "The resistivity times λ is 11.9 × 10⁻¹⁶ Ω m² at 4° from a, 18.0 along b and 24.9 at 4° from the normal to the ab plane, with a harmonic mean of 16.7.", "The remaining notes are on the crystal's structure and ground state.", "The crystal lies 64 meV per atom above another structure of this formula, a measured one (COD 8100156) in space group I4/mcm."]}, "run_times": {"this_property": ["r²SCAN single point with band energies, 3 runs (6 atoms, 384 k-points): from 11 s (bands at 168 k-points) to 21 s (bands at 409 k-points) on 16 vCPUs (Intel Xeon), summing to 45 s.", "BoltzTraP2, band interpolation and Boltzmann transport, 2 runs (6 atoms, 5 bands): 3 s (168 irreducible k-points) and 4 s (409 irreducible k-points) on 4 vCPUs (AMD EPYC).", "Together these used 12 vCPU-minutes."]}}